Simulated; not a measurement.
{"formula": "C26H20CoN10S2", "space_group": "C2/m", "property": "relaxed structure and formation energy", "method": {"name": "r²SCAN+rVV10", "program": "dft", "known_error": "On molecular and organic crystals with hydrogen in our tests, none with a Hubbard U, it put 14 formation energies 0.1 eV per atom below their measured enthalpies, and made volumes 5% too small, on average. Its competing phases and elements may have used one too. Put on one zero, their energies agreed within 0.13 meV per atom in nine of ten, but about one magnetic run in fifty ended in another state."}, "notes": ["The hull is built from a list of measured and predicted phases of these elements, in the same method. Most of those were relaxed by a learned potential and then loosely by DFT, which in a few left the potential's cell as it was.", "In our tests the cohesive energies of 22 transition metals missed by 0.4 eV per atom on average, and a compound carries its elements' errors in proportion.", "The formation energy leaves out zero-point energy, which matters with so much hydrogen.", "An organic compound can lie far above the hull and still keep, since its bonds change only over high barriers.", "The groups are judged by their atoms' distances, and leave out bonds to metals.", "A label such as C1 counts that element's sites, in the structure's order.", "Our list of phases has no other structure of this formula, so none was compared.", "Its gap is called direct or indirect in the zone of the magnetic cell, which is twice as large as the crystal's primitive cell and folds its bands.", "Without a U, the gap in r²SCAN+rVV10 of a compound with moments on an open d shell can be several times too narrow.", "r²SCAN+rVV10 can choose the wrong magnetic order, or give one to a crystal that really has none."], "caution": "Some of these results are doubtful; see the notes after them.", "values": {"formation_energy_eV_per_atom": 0.026, "energy_above_hull_meV_per_atom": 224, "cohesive_energy_eV_per_atom": 5.16, "band_gap_eV": 1.52, "gap_is_direct": true, "least_direct_gap_eV": 1.52, "density_g_per_cm3": 1.64, "volume_Å3_per_atom": 10.24, "magnetic_order": "antiferromagnetic", "kind_of_order_is_decided_in_this_method": false, "net_moment_μB_per_formula_unit": 0.0, "covalent_groups_of_non_metals_per_formula_unit": {"C12H10N4": 2, "CNS": 2}, "dimensions_of_bonding": 1, "is_polar": false, "nearest_neighbours_Å": {"C–H": 1.08, "C–N": 1.18, "C–C": 1.36, "C–S": 1.62, "Co–N": 2.08}, "neighbours": {"Co": "6 N (2 at 2.08 and 4 at 2.13 Å) [CoN₆ octahedron]", "C1, C2 and C5": "1 H at 1.08 Å and 2 C at 1.39 Å (C–C–C 118 to 120°)", "C3": "1 N at 1.18 Å and 1 S at 1.62 Å (N–C–S 180°)", "C4": "2 C at 1.39 Å and 1 N at 1.42 Å", "C6 and C7": "1 H at 1.08 Å, 1 C at 1.36 Å and 1 N at 1.37 to 1.38 Å (C–C–N 106 to 110°)", "C8": "1 H at 1.08 Å and 2 N at 1.32 and 1.36 Å (N–C–N 111°)", "N1": "1 C at 1.18 Å and 1 Co at 2.08 Å (C–N–Co 175°)", "N2": "3 C (1 at 1.36, 1 at 1.38 and 1 at 1.42 Å)", "N3": "2 C at 1.32 and 1.37 Å (107° apart) and 1 Co at 2.13 Å", "H1, H2, H3, H4, H5 and H6": "1 C at 1.08 Å", "S": "1 C at 1.62 Å"}, "lowest_mixture_of_other_formulas": [{"formula": "C", "share_of_atoms": 0.393}, {"formula": "C3H6N6", "space_group": "P2_1/c", "share_of_atoms": 0.24, "formation_energy_eV_per_atom": -0.23}, {"formula": "NH3", "space_group": "P2_13", "share_of_atoms": 0.203, "formation_energy_eV_per_atom": -0.365, "structure_is_from": "the Materials Project"}, {"formula": "(NH4)2S", "space_group": "Fm-3m", "share_of_atoms": 0.124, "formation_energy_eV_per_atom": -0.377, "structure_is_from": "OQMD"}, {"formula": "Co3S4", "space_group": "Fd-3m", "share_of_atoms": 0.04, "formation_energy_eV_per_atom": -0.559, "structure_is_from": "the Materials Project"}], "energy_above_that_mixture_meV_per_atom": 224}, "structure": {"cell": {"a": 7.118, "b": 17.105, "c": 10.418, "beta": 107.76}, "sites": [["Co", "2a", 0, 0, 0], ["C", "4h", 0, 0.1614, 0.5], ["C", "4h", 0, 0.3246, 0.5], ["C", "4i", 0.2151, 0, 0.7651], ["C", "8j", 0.074, 0.283, 0.6192], ["C", "8j", 0.0778, 0.2017, 0.6201], ["C", "8j", 0.1109, 0.3052, 0.8611], ["C", "8j", 0.2098, 0.3594, 0.953], ["C", "8j", 0.2347, 0.1116, 0.2334], ["N", "4i", 0.1281, 0, 0.845], ["N", "8j", 0.1476, 0.3241, 0.7423], ["N", "8j", 0.1931, 0.0898, 0.1065], ["H", "4h", 0, 0.098, 0.5], ["H", "4h", 0, 0.3878, 0.5], ["H", "8j", 0.0182, 0.2564, 0.8673], ["H", "8j", 0.1433, 0.1701, 0.7132], ["H", "8j", 0.1812, 0.0845, 0.3089], ["H", "8j", 0.2153, 0.3666, 0.0567], ["S", "4i", 0.3336, 0, 0.6543]], "relaxed_in": "r²SCAN+rVV10", "before_relaxation": {"source": "a measured one from the Crystallography Open Database", "space_group": "C2/m", "cell": {"a": 7.403, "b": 17.561, "c": 10.275, "beta": 107.2}, "sites": [["Co", "2a", 0, 0, 0], ["C", "4h", 0, 0.1712, 0.5], ["C", "4h", 0, 0.3281, 0.5], ["C", "4i", 0.2026, 0, 0.7536], ["C", "8j", 0.0747, 0.2882, 0.6191], ["C", "8j", 0.078, 0.2097, 0.6191], ["C", "8j", 0.12, 0.3096, 0.8647], ["C", "8j", 0.215, 0.362, 0.9553], ["C", "8j", 0.2365, 0.1113, 0.2337], ["N", "4i", 0.1204, 0, 0.8332], ["N", "8j", 0.151, 0.3276, 0.7442], ["N", "8j", 0.1919, 0.088, 0.1038], ["H", "4h", 0, 0.1182, 0.5], ["H", "4h", 0, 0.3811, 0.5], ["H", "8j", 0.0481, 0.2693, 0.8812], ["H", "8j", 0.1328, 0.1832, 0.6994], ["H", "8j", 0.1943, 0.0877, 0.3004], ["H", "8j", 0.2167, 0.3639, 0.0462], ["S", "4i", 0.3163, 0, 0.6409]]}}, "measured": ["Measured at an unlisted temperature: a = 7.403 Å, b = 17.561 Å, c = 10.275 Å and β = 107.20° (Son et al., Crystal Growth & Design, 2003; COD 4505689). The relaxed volume is 5.3% smaller. In the measured cell, the relaxed fractional coordinates put every atom but H within 0.18 Å of its measured place, and every H within 0.36 Å. A measured place of H is often rough, above all where it was found with X-rays, which hardly see H and put it too near the atom that it is bonded to. One C atom's nearest N in the measured crystal lies at 1.15 Å, and in the relaxed one those two lie 1.18 Å apart. Either the calculation or the measurement may be at fault, since published coordinates are often much less sure than the cell."], "notes_on_the_results": {"notes": ["DFT reaches this structure both by itself and after a learned potential has taken the relaxation's first steps. No distortion of lower symmetry was looked for, except any that an order of spins or orbitals brings, so the crystal may be unstable against one.", "Its opposed spins lie so far apart that its lead over parallel ones probably comes from another filling of the orbitals, and not from their coupling, so the kind of order isn't decided.", "Its volume ends 5% smaller than in the measured structure from which it began. The calculation leaves out thermal and zero-point expansion.", "The strongest bonds, judged by their lengths, form chains, and the shortest contact between those is H–H at 2.38 Å. Between atoms other than H it is C–C at 3.42 Å.", "The formation energy is relative to ferromagnetic fcc Co (lower in r²SCAN+rVV10 than its usual form), graphite, N₂ molecules, H₂ molecules and orthorhombic S₈."]}, "run_times": {"relaxation_and_ground_state": ["The learned potential PET-OMat, first guess at the structure, which DFT may not use (59 atoms): 30 s on 4 vCPUs (AMD EPYC).", "r²SCAN+rVV10 single point, 13 runs: from 7 s (59 atoms, 12 k-points, light settings) to 24 s (59 atoms, 20 k-points, spin-polarised) on 16 vCPUs (AMD EPYC), summing to 3.3 min.", "r²SCAN+rVV10 relaxation, 6 runs (spin-polarised): from 27 s (59 atoms, 45 k-points, 2 steps) to 94 s (59 atoms, 40 k-points, 15 steps) on 16 vCPUs (AMD EPYC), summing to 4.8 min.", "r²SCAN+rVV10 relaxation, 2 runs (118 atoms, spin-polarised): 11 min (40 k-points, 2 steps) and 63 min (12 k-points, 22 steps) on 32 vCPUs (AMD EPYC).", "r²SCAN+rVV10 single point with band energies, 2 runs (118 atoms, 40 k-points, spin-polarised): 1.7 min (bands at 12 k-points) and 2.1 min (bands at 34 k-points) on 16 vCPUs (AMD EPYC).", "Together these used 43 vCPU-hours."]}}